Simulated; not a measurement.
{"material": "amorphous SiO₂/largely crystalline HfO₂ with an oxide layer of 75% La and 25% Sm", "family": "dipole layers between amorphous silica and largely crystalline hafnia", "design": {"dopant": "La", "codopant": "Sm", "share": 25}, "added_cations_1e14_per_cm2": {"La": 5.44, "Sm": 1.81}, "method": "Learned potentials made this structure. NEP89 quenched the two films, and PET-MAD relaxed them, and then, with every mass set to 25 u, melted the middle of the stack at 5000 K, held it at 3200 K for 4.5 ps, cooled it to 1400 K in 9 ps and then to 100 K, and relaxed it. r²SCAN in our DFT code at 500 eV (PAW, Γ point, dipole correction) then relaxed it for up to 12 steps, towards 0.12 eV/Å. Atoms tagged 0 stayed where the potentials put them, and those tagged 2 moved as one body. The undoped stacks' and crystalline oxides' values were calculated beforehand in our DFT code, with the same PAW files. A threshold shift is the vacuum step of a blank, which is the same stack with a layer of HfO₂, less this stack's. The learned potential is poor for open 4f shells, so it melted Y in place of Sm, and only the DFT relaxation tells the two apart. There Sm is trivalent, with its 4f electrons held in the core, so their levels are left out of the gap.", "check_against_measurements": "This method missed its check: for six elements, differences between mean shifts were 0.32 V off, where 0.25 was allowed and predicting no change gives 0.44. That supports a large change's direction, and not its size. The other quantities are unchecked. No measured shift was compared for Sm.", "limits": "There is no silicon channel, gate metal or fixed charge, and the layer was put at the interface by hand. The potentials have no explicit long-range electrostatics. PET-MAD's energies favour large dipoles more than r²SCAN's do, so it probably exaggerates differences between layers. The slab's free faces can set its gap. The melt's height is fixed by an assumed volume for each oxide, which the added thickness mostly repeats.", "note": "This is one small glass. Its step scatters from glass to glass by 0.6 to 1.2 V, depending on the layer, so only the mean of many is a prediction. A state's shares are as our DFT code divides it among the atoms, and another division would give other shares.", "caution": "Some of these results are doubtful; see the notes after them.", "zero_of_the_shifts": "The blank only adds HfO₂ to HfO₂, which should shift nothing, yet its vacuum step lies 0.26 ± 0.05 V from that of the stack with no layer, for an unknown cause. So the zero of these shifts is unsure by about that much, and those from the blank were mostly more negative than the measured ones.", "threshold_shift_of_all_cells_V": {"mean": -0.629, "standard_error": 0.072, "cells": 127, "mean_from_the_stack_with_no_layer": -0.373}, "r2SCAN": {"vacuum_step_hafnia_less_silica_eV": -1.203, "slab_gap_eV": 4.072, "highest_filled_state_shares": {"Si": 0.02, "O": 0.95, "Hf": 0.0, "La": 0.02, "Sm": 0.0}, "lowest_empty_state_shares": {"Si": 0.01, "O": 0.4, "Hf": 0.4, "La": 0.11, "Sm": 0.08}, "threshold_shift_V": -0.215, "largest_force_left_eV_per_angstrom": 0.092, "dopants": {"La": {"effective_coordination_number": 5.28, "oxygen_bond_angstrom": 2.42, "share_of_its_oxygens_on_Si": 0.58, "share_of_its_oxygens_on_Hf": 0.55}, "Sm": {"effective_coordination_number": 5.17, "oxygen_bond_angstrom": 2.306, "share_of_its_oxygens_on_Si": 0.42, "share_of_its_oxygens_on_Hf": 0.67}}, "Si_O_Si_bridges": 40, "oxygens_on_one_Si": 17, "O_O_bonds": 0}, "structure_from_the_learned_potentials": {"cell_angstrom": [10.5, 10.5, 30.0], "elements": "Si O O Si Si Si Si O O Si Si O Si O O O O O O Si O O Si O O O O Si O Si O Si O O O O O O Si O O O Si O Si O Si Si O Si O Si Si O O Si O O O O O O O Si O Si O O O O O O O O O Hf Hf Hf O O O Hf O Hf O Hf O Hf Hf Hf O O O Hf O O Hf Hf O O Hf Hf O O O Hf O O Hf O O Hf O O O O O Hf Hf O O Hf O O Hf O O Hf Hf O O O O O O O O O O O Hf O O O La O O O O O O O La O O Sm La O La O O Sm La La", "tags": "00011000001101010111011001100101111101110100111110001101111001001010101012121222221222212211211211212121112211121121212211221222211121121121112211111111111111111111", "positions_angstrom": [[0.76, 0.581, 6.11], [4.452, 4.374, 8.276], [8.65, 3.185, 6.999], [1.658, 0.279, 16.691], [8.818, 3.824, 10.564], [4.683, 7.5, 6.809], [5.706, 1.906, 6.202], [0.191, 9.733, 6.816], [2.17, 0.05, 5.457], [8.631, 1.666, 6.41], [8.497, 6.813, 10.763], [4.152, 8.336, 10.687], [9.533, 9.768, 7.959], [8.349, 0.929, 15.844], [4.379, 6.017, 6.196], [9.804, 3.119, 11.621], [1.183, 1.844, 7.035], [2.257, 0.653, 15.261], [8.512, 5.294, 11.344], [6.484, 0.968, 15.168], [5.341, 3.475, 5.938], [5.755, 9.958, 9.259], [3.32, 4.125, 12.379], [3.704, 10.429, 7.712], [3.813, 7.754, 8.165], [8.423, 7.749, 12.094], [9.936, 7.225, 10.093], [9.352, 4.511, 7.603], [2.787, 3.875, 6.299], [9.673, 1.857, 15.584], [4.206, 8.718, 5.819], [5.168, 8.863, 15.843], [10.205, 9.84, 9.44], [4.603, 3.447, 13.113], [3.197, 5.664, 12.805], [6.494, 9.825, 15.404], [7.197, 1.58, 5.659], [1.949, 3.341, 12.634], [3.256, 4.391, 9.398], [5.533, 7.329, 15.507], [8.646, 0.603, 7.652], [3.789, 3.797, 10.793], [1.56, 3.396, 7.246], [2.054, 3.38, 8.792], [3.182, 7.545, 9.622], [6.237, 1.96, 16.513], [0.3, 8.579, 10.296], [3.516, 0.195, 14.305], [1.782, 8.323, 9.763], [7.62, 7.162, 7.958], [9.89, 1.242, 5.417], [4.726, 0.668, 8.742], [4.973, 9.748, 10.7], [3.897, 9.171, 14.818], [8.622, 8.436, 7.955], [9.803, 8.147, 12.962], [7.367, 6.914, 9.574], [4.089, 0.808, 10.24], [5.794, 10.176, 11.962], [9.582, 4.357, 9.199], [0.354, 4.46, 6.967], [0.221, 9.051, 11.858], [4.675, 0.869, 5.482], [4.265, 4.461, 6.651], [4.801, 1.108, 14.719], [3.661, 10.243, 6.087], [2.871, 5.946, 9.734], [8.454, 5.859, 7.374], [0.747, 4.847, 15.268], [5.608, 1.663, 7.819], [7.443, 3.034, 10.416], [6.298, 7.531, 7.071], [4.972, 4.982, 20.97], [6.566, 1.568, 24.581], [6.767, 4.607, 17.261], [5.128, 1.567, 23.055], [3.666, 3.304, 20.517], [10.384, 5.062, 23.051], [6.241, 10.316, 22.768], [9.011, 5.061, 24.519], [3.715, 6.822, 22.576], [10.378, 1.566, 23.052], [4.674, 1.618, 20.874], [5.126, 8.568, 23.061], [3.713, 10.32, 22.573], [7.714, 10.315, 24.153], [8.973, 3.307, 22.568], [3.713, 6.758, 20.477], [7.716, 6.814, 24.154], [7.717, 3.312, 24.151], [10.372, 8.443, 20.991], [4.799, 8.527, 20.834], [3.755, 8.572, 24.533], [6.083, 4.821, 19.142], [3.82, 4.826, 15.942], [8.966, 6.817, 22.569], [0.971, 7.926, 18.39], [9.279, 10.087, 20.18], [1.314, 8.567, 24.58], [10.089, 5.078, 20.993], [2.464, 6.817, 24.158], [8.825, 3.61, 20.531], [6.25, 3.315, 22.76], [9.804, 1.719, 20.716], [4.831, 9.266, 17.368], [10.37, 4.944, 17.059], [1.0, 3.314, 22.76], [6.572, 5.063, 24.581], [7.793, 2.282, 17.753], [7.355, 7.715, 17.427], [7.09, 3.0, 19.505], [2.466, 3.314, 24.154], [1.443, 3.616, 17.73], [2.034, 2.224, 20.325], [0.993, 6.816, 22.767], [7.692, 5.458, 20.146], [0.991, 10.318, 22.767], [9.12, 6.95, 20.332], [2.462, 10.318, 24.157], [9.007, 8.566, 24.524], [7.114, 4.938, 14.493], [2.98, 4.821, 17.73], [3.757, 1.567, 24.53], [3.722, 3.313, 22.572], [0.716, 1.934, 18.926], [6.242, 6.817, 22.77], [1.32, 5.064, 24.58], [10.378, 8.567, 23.053], [5.133, 5.064, 23.057], [2.641, 5.175, 19.812], [0.194, 1.157, 16.728], [2.418, 8.098, 19.709], [8.963, 10.317, 22.566], [10.227, 6.267, 18.69], [9.574, 3.302, 18.639], [6.567, 8.566, 24.583], [9.622, 8.678, 18.6], [7.812, 8.56, 20.374], [1.314, 1.57, 24.582], [4.443, 3.646, 18.647], [7.115, 6.177, 16.074], [9.115, 6.219, 16.017], [3.76, 5.065, 24.525], [9.007, 1.561, 24.526], [5.956, 2.016, 11.81], [10.236, 2.073, 14.143], [1.759, 6.413, 17.196], [8.228, 0.544, 18.608], [6.959, 1.937, 13.947], [0.1, 6.776, 13.324], [9.522, 9.066, 14.224], [2.966, 0.371, 12.83], [3.067, 10.407, 20.266], [9.144, 3.27, 16.232], [2.406, 0.93, 17.951], [5.434, 3.615, 15.077], [2.272, 6.477, 14.625], [1.22, 9.21, 16.803], [0.951, 1.417, 12.276], [4.964, 6.533, 18.844], [0.671, 10.469, 19.466], [6.106, 8.516, 18.97], [8.884, 9.147, 16.416], [9.479, 4.608, 13.711]]}, "structure_after_r2SCAN": {"cell_angstrom": [10.5, 10.5, 30.0], "elements": "Si O O Si Si Si Si O O Si Si O Si O O O O O O Si O O Si O O O O Si O Si O Si O O O O O O Si O O O Si O Si O Si Si O Si O Si Si O O Si O O O O O O O Si O Si O O O O O O O O O Hf Hf Hf O O O Hf O Hf O Hf O Hf Hf Hf O O O Hf O O Hf Hf O O Hf Hf O O O Hf O O Hf O O Hf O O O O O Hf Hf O O Hf O O Hf O O Hf Hf O O O O O O O O O O O Hf O O O La O O O O O O O La O O Sm La O La O O Sm La La", "tags": "00011000001101010111011001100101111101110100111110001101111001001010101012121222221222212211211211212121112211121121212211221222211121121121112211111111111111111111", "positions_angstrom": [[0.76, 0.581, 6.11], [4.452, 4.374, 8.276], [8.65, 3.185, 6.999], [1.626, 0.237, 16.709], [8.796, 3.822, 10.549], [4.683, 7.5, 6.809], [5.706, 1.906, 6.202], [0.191, 9.733, 6.816], [2.17, 0.05, 5.457], [8.631, 1.666, 6.41], [8.476, 6.803, 10.758], [4.112, 8.349, 10.685], [9.533, 9.768, 7.959], [8.321, 0.894, 15.851], [4.379, 6.017, 6.196], [9.768, 3.112, 11.617], [1.183, 1.844, 7.035], [2.265, 0.555, 15.284], [8.479, 5.285, 11.335], [6.48, 0.937, 15.171], [5.341, 3.475, 5.938], [5.744, 9.951, 9.265], [3.303, 4.087, 12.36], [3.704, 10.429, 7.712], [3.813, 7.754, 8.165], [8.413, 7.746, 12.087], [9.914, 7.207, 10.081], [9.352, 4.511, 7.603], [2.787, 3.875, 6.299], [9.635, 1.833, 15.603], [4.206, 8.718, 5.819], [5.168, 8.812, 15.719], [10.197, 9.835, 9.443], [4.571, 3.39, 13.098], [3.181, 5.616, 12.82], [6.501, 9.789, 15.359], [7.197, 1.58, 5.659], [1.927, 3.306, 12.587], [3.253, 4.394, 9.394], [5.578, 7.286, 15.407], [8.646, 0.603, 7.652], [3.796, 3.798, 10.78], [1.56, 3.396, 7.246], [2.054, 3.38, 8.792], [3.17, 7.541, 9.614], [6.216, 1.897, 16.544], [0.286, 8.555, 10.277], [3.508, 0.159, 14.279], [1.757, 8.301, 9.724], [7.62, 7.162, 7.958], [9.89, 1.242, 5.417], [4.726, 0.668, 8.742], [4.944, 9.754, 10.703], [3.92, 9.107, 14.664], [8.622, 8.436, 7.955], [9.802, 8.115, 12.948], [7.35, 6.913, 9.569], [4.077, 0.805, 10.234], [5.76, 10.169, 11.972], [9.582, 4.357, 9.199], [0.354, 4.46, 6.967], [0.224, 9.012, 11.844], [4.675, 0.869, 5.482], [4.265, 4.461, 6.651], [4.787, 1.069, 14.726], [3.661, 10.243, 6.087], [2.861, 5.944, 9.73], [8.454, 5.859, 7.374], [0.708, 4.817, 15.276], [5.608, 1.663, 7.819], [7.432, 3.024, 10.365], [6.298, 7.531, 7.071], [4.927, 5.009, 21.012], [6.482, 1.602, 24.63], [6.721, 4.609, 17.284], [5.044, 1.601, 23.104], [3.617, 3.323, 20.56], [10.3, 5.096, 23.1], [6.157, 10.35, 22.817], [8.927, 5.095, 24.568], [3.631, 6.856, 22.625], [10.294, 1.6, 23.101], [4.611, 1.64, 20.925], [5.042, 8.602, 23.11], [3.629, 10.354, 22.622], [7.63, 10.349, 24.202], [8.889, 3.34, 22.617], [3.679, 6.787, 20.514], [7.632, 6.848, 24.202], [7.633, 3.345, 24.2], [10.325, 8.466, 21.04], [4.716, 8.569, 20.9], [3.671, 8.606, 24.582], [6.036, 4.861, 19.17], [3.724, 4.887, 15.985], [8.882, 6.85, 22.618], [0.914, 7.907, 18.423], [9.215, 10.105, 20.226], [1.23, 8.601, 24.629], [10.023, 5.105, 21.045], [2.38, 6.85, 24.207], [8.772, 3.637, 20.568], [6.166, 3.349, 22.809], [9.745, 1.74, 20.772], [4.732, 9.211, 17.212], [10.348, 4.944, 17.07], [0.916, 3.348, 22.809], [6.488, 5.097, 24.63], [7.741, 2.279, 17.805], [7.304, 7.718, 17.422], [7.04, 3.032, 19.539], [2.382, 3.348, 24.203], [1.409, 3.608, 17.754], [1.981, 2.253, 20.338], [0.909, 6.85, 22.816], [7.649, 5.487, 20.166], [0.907, 10.351, 22.816], [9.067, 6.976, 20.36], [2.378, 10.352, 24.206], [8.923, 8.6, 24.572], [7.157, 4.914, 14.511], [2.925, 4.838, 17.783], [3.673, 1.601, 24.578], [3.638, 3.347, 22.621], [0.668, 1.948, 18.941], [6.158, 6.851, 22.819], [1.236, 5.098, 24.629], [10.294, 8.601, 23.102], [5.049, 5.098, 23.105], [2.594, 5.201, 19.865], [0.168, 1.124, 16.727], [2.381, 8.1, 19.71], [8.879, 10.351, 22.615], [10.172, 6.252, 18.732], [9.525, 3.3, 18.684], [6.483, 8.6, 24.632], [9.568, 8.664, 18.653], [7.771, 8.594, 20.434], [1.23, 1.604, 24.631], [4.398, 3.673, 18.688], [7.131, 6.159, 16.082], [9.117, 6.253, 16.061], [3.676, 5.099, 24.574], [8.923, 1.595, 24.575], [5.98, 1.996, 11.819], [10.198, 2.052, 14.16], [1.668, 6.387, 17.224], [8.124, 0.524, 18.656], [6.958, 1.913, 13.958], [0.09, 6.744, 13.3], [9.542, 9.035, 14.214], [2.922, 0.368, 12.822], [2.94, 10.41, 20.356], [9.118, 3.24, 16.273], [2.352, 0.894, 17.98], [5.382, 3.619, 15.123], [2.256, 6.455, 14.634], [1.15, 9.177, 16.828], [0.908, 1.392, 12.277], [4.922, 6.572, 18.888], [0.6, 10.485, 19.502], [6.04, 8.669, 18.949], [8.886, 9.108, 16.409], [9.472, 4.572, 13.694]]}, "notes_on_the_results": {"known_limit": "Where our DFT code holds a lanthanide's 4f shell in the core, it uses pslibrary's PAW files with an added f projector. That projector was set by agreement with VASP, so a repeat in VASP isn't wholly independent. "}, "run_times": ["melt and quench of 2 cells with the learned potential PET-MAD, 64 runs (164 atoms): 2,258 to 6,462 s each on 4 vCPUs (AMD EPYC, Intel Xeon).", "r²SCAN relaxation in our DFT code, 128 runs (164 atoms): 135 to 974 s each on 16 vCPUs (AMD EPYC, Intel Xeon).", "HSE06 single point in our DFT code, 4 runs (164 atoms): 419 to 680 s each on 16 vCPUs (AMD EPYC, Intel Xeon)."]}